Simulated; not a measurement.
{"formula": "Cu2FeAl", "space_group": "P4/mmm", "property": "relaxed structure and formation energy", "method": {"name": "r²SCAN", "program": "dft", "known_error": "On magnetic metals in our tests, it missed measured formation enthalpies by 0.08 eV per atom and volumes by 2% on average. Its competing phases and elements may have used any of our builds. Put on one zero, their energies agreed within 0.13 meV per atom in nine of ten, but about one magnetic run in fifty ended in another state."}, "notes": ["A learned potential took the relaxation's first steps, and DFT finished it. No distortion of lower symmetry was looked for, except any that an order of spins or orbitals brings, so the crystal may be unstable against one.", "The hull is built from a list of measured and predicted phases of these elements, in the same method. Most of those were relaxed by a learned potential and then loosely by DFT, which in a few left the potential's cell as it was.", "In our tests the cohesive energies of 22 transition metals missed by 0.4 eV per atom on average, and a compound carries its elements' errors in proportion.", "The states at the Fermi level are averaged over about 0.1 eV.", "The formation energy is relative to fcc Cu, ferromagnetic bcc Fe and fcc Al.", "Our list of phases has no other structure of this formula, so none was compared.", "r²SCAN puts the magnetic metals Cr, Fe and Co too low in energy beside many of their compounds, so one that has been made can seem unstable, most of all where that element is among its competing phases. In our tests, the formation energies of CoSb, Co₂P, Zr₂Co, HfCo₂, FeGe, FeSi and Cr₃Si lay about 0.1 to 0.2 eV per atom above measured ones, but those of Pt's alloys with Cr or Fe (CrPt₃, FePt, FePt₃ and Fe₃Pt) lay about as far below.", "r²SCAN can give a metal moments that are too large, or that the real one lacks, and can choose the wrong order."], "values": {"formation_energy_eV_per_atom": -0.11, "energy_above_hull_meV_per_atom": 86, "cohesive_energy_eV_per_atom": 4.12, "band_gap_eV": 0.0, "states_at_fermi_level_per_eV_per_atom": 0.48, "unenhanced_sommerfeld_coefficient_mJ_per_K2_per_mol_of_atoms": 1.14, "density_g_per_cm3": 7.21, "volume_Å3_per_atom": 12.09, "magnetic_order": "antiferromagnetic", "kind_of_order_is_decided_in_this_method": true, "net_moment_μB_per_formula_unit": 0.0, "dimensions_of_bonding": 3, "is_polar": false, "nearest_neighbours_Å": {"Cu–Cu": 2.56, "Fe–Al": 2.56}, "neighbours": {"Cu": "4 Cu at 2.56 Å, 4 Fe at 2.58 Å and 4 Al at 2.58 Å [cuboctahedron]", "Fe": "4 Al at 2.56 Å and 8 Cu at 2.58 Å [cuboctahedron]", "Al": "4 Fe at 2.56 Å and 8 Cu at 2.58 Å [cuboctahedron]"}, "shortest_distances_of_other_pairs_Å": {"Fe–Fe": 3.62, "Al–Al": 3.62}, "lowest_mixture_of_other_formulas": [{"formula": "Cu3Al", "space_group": "Pmmn", "share_of_atoms": 0.667, "formation_energy_eV_per_atom": -0.199, "structure_is_from": "the Materials Project"}, {"formula": "Fe3Al", "space_group": "R-3m", "share_of_atoms": 0.333, "formation_energy_eV_per_atom": -0.188, "structure_is_from": "our own calculations"}], "energy_above_that_mixture_meV_per_atom": 86}, "structure": {"cell": {"a": 3.623, "c": 3.684}, "sites": [["Cu", "2e", 0, 0.5, 0.5], ["Fe", "1a", 0, 0, 0], ["Al", "1c", 0.5, 0.5, 0]], "relaxed_in": "r²SCAN", "before_relaxation": {"source": "a calculated one from the Alexandria database", "space_group": "P4/mmm", "cell": {"a": 3.596, "c": 3.774}, "sites": [["Cu", "2e", 0, 0.5, 0.5], ["Fe", "1a", 0, 0, 0], ["Al", "1c", 0.5, 0.5, 0]]}}, "run_times": {"relaxation_and_ground_state": ["The learned potential PET-OMat, first guess at the structure, which DFT may not use (4 atoms): 7 s on 4 vCPUs (AMD EPYC).", "r²SCAN single point, 11 runs: from 3 s (4 atoms, 640 k-points, light settings) to 46 s (8 atoms, 968 k-points, spin-polarised) on 4 vCPUs, summing to 2.5 min.", "r²SCAN single point (8 atoms, 900 k-points, spin-polarised): 8 s on 16 vCPUs (AMD EPYC).", "r²SCAN relaxation (4 atoms, 768 k-points, spin-polarised, 6 steps): 19 s on 4 vCPUs (Intel Xeon).", "r²SCAN relaxation, 4 runs (spin-polarised): from 10 s (8 atoms, 392 k-points, 6 steps) to 18 s (8 atoms, 900 k-points, 4 steps) on 16 vCPUs, summing to 53 s.", "r²SCAN single point with band energies (8 atoms, 968 k-points, bands at 214 k-points, spin-polarised): 15 s on 16 vCPUs (Intel Xeon).", "Together these used 32 vCPU-minutes."]}}